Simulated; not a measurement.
{"formula": "Cu4O3", "space_group": "I4_1/amd", "property": "orbital make-up of the electronic states", "method": {"name": "r²SCAN, with Löwdin's projections of the states", "program": "our DFT code", "known_error": "In our tests on 61 crystals, our DFT code and VASP agreed within 0.05 eV on a centre and 1 point on a share nine times in ten, but another choice of orbitals often changes a share by 10 to 60% of itself, and typically moves a centre by 0.1 eV, or by 0.3 for an early metal's d and 0.7 for a metal's p."}, "notes": ["Our DFT code projects the states on free atoms' orbitals, made orthogonal by Löwdin's method, and our own script averages over energy, so counts and shares are approximate.", "A shell's centre is the mean energy of the middle 80% of its filled states, over all its element's atoms, and its marks are the means around their 10% and 90% points. Its count includes its share of the bonds, so a formally empty shell has one too.", "What a shell has below the lowest energy that is counted, as in the 2s bands of N, O and F, is left out, so its count can be short.", "Energies are from the valence-band top, and states are counted down to −12 eV. A shell may have gaps between its marks, so its centre is a mean and needn't be a level. Weight in a distant band can pull a mark far out, and the centre too.", "The shares of the highest filled and the lowest empty state are means over any states that are degenerate with them. Those within 0.3 eV can differ, since a flatter band nearby can outweigh that state.", "The rest of the states lies in shells that aren't named, such as most elements' outer s, or in no orbital, as between the atoms. Most metals' empty p shells aren't projected on, so their neighbours' counts and shares take in part of that weight.", "The remaining notes are on the crystal's structure and ground state.", "r²SCAN binds monovalent Cu in oxides too weakly against divalent Cu and the metal, by about 0.1 eV for each Cu atom in our test against measurement. So it makes Cu₂O unstable against CuO and Cu, though the real one is stable.", "r²SCAN can choose the wrong magnetic order, or give one to a crystal that really has none."], "caution": "The crystal's structure or ground state is in some doubt; see the notes after the results.", "values": {"filled_shells": {"Cu 3d": {"electrons_per_atom": 9.4, "centre_eV": -2.4, "lower_mark_eV": -5.0, "upper_mark_eV": -1.1}, "O 2p": {"electrons_per_atom": 5.2, "centre_eV": -5.01, "lower_mark_eV": -7.0, "upper_mark_eV": -1.3}}, "shares_within_0.3_eV_of_the_valence_band_top_percent": {"Cu 3d": 56, "O 2p": 36, "the rest": 9}, "shares_within_0.3_eV_of_the_conduction_band_bottom_percent": {"Cu 3d": 61, "O 2p": 28, "the rest": 10}, "shares_of_the_highest_filled_state_percent": {"Cu 3d": 49, "O 2p": 44, "the rest": 7}, "shares_of_the_lowest_empty_state_percent": {"Cu 3d": 62, "O 2p": 23, "the rest": 15}}, "structure": {"origin_choice": 2, "cell": {"a": 5.799, "c": 9.845}, "sites": [["Cu", "8c", 0, 0, 0], ["Cu", "8d", 0, 0, 0.5], ["O", "4a", 0, 0.75, 0.125], ["O", "8e", 0, 0.25, 0.1366]], "relaxed_in": "r²SCAN", "starting_structure": "a measured one from the Crystallography Open Database"}, "ground_state": {"method": "r²SCAN", "program": "our DFT code", "energy_above_hull_meV_per_atom": 13, "magnetic_order": "antiferromagnetic"}, "notes_on_the_results": {"notes": ["The remaining notes are on the crystal's structure and ground state.", "In its magnetic order, a distortion strains the crystal by up to 0.4% and shifts atoms by up to 0.02 Å, which is averaged out in the structure that is given.", "Without a U, the gap in r²SCAN of a compound with moments on an open d shell can be several times too narrow."]}, "run_times": {"this_property": ["Our DFT code, r²SCAN single point with density of states (28 atoms, 100 k-points, 567-point k-mesh for the density of states, spin-polarised): 2.7 min on 16 vCPUs (AMD EPYC)."]}}